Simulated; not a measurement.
{"property": "adsorption energy", "adsorbate": "Si2H6", "adsorbate_name": "disilane", "adsorbate_formula": "H6Si2", "surface": "bare W(110)", "series": ["Adsorption of Si2H6 on the close-packed faces of bare metals, changing the metal", "Adsorption of Si2H6 on the metals, nitrides and oxides that meet in selective deposition, changing the surface"], "definition": "The energy of the slab with one adsorbate, less those of the relaxed clean slab and the free adsorbate, so that a negative one means binding. It has no zero-point, thermal or spin–orbit term.", "method": "Plane-wave PAW DFT, with a dipole correction and Gaussian smearing of 0.2 eV, extrapolated to none. r²SCAN+rVV10 relaxed the slabs at a cutoff of 570 eV with a Γ-centred 3×3 mesh. rev-vdW-DF2, vdW-DF2 and RPBE each relaxed the lowest structure and its references again, with no search of its own (so a looser form may be lower in it) and with the slab scaled to its own lattice, at 510 eV (570 for vdW-DF2). The free adsorbate is in a box, at Γ with 0.01 eV of smearing. The DFT code's cutoffs are the middle of a smooth edge, and its single points have its search for lower electronic states. The slab's runs have no spin.", "slab": "The slab was cut from the bulk crystal, with 4 atomic layers. The lowest 2 are held at the bulk's places. Its cell has 64 W, and one adsorbate on one side, which is 0.88 per nm².", "search": "The learned potential PET-MAD with D3 and another learned potential proposed poses from 240 starts and 48 further moves. DFT took a few steps in 5 trials, and went on to relax 2. The search was for the whole molecule, and didn't look for its reactions, whose products may lie much lower. Starts were put in contact, so a barrier may lie between the gas and a structure here.", "known_errors": "Against 16 measured energies of NH₃ and small organic molecules on Cu, Ag, Au and Pt, r²SCAN+rVV10 failed our check. It missed them by 0.22 eV on average (31% of their mean), always binding too strongly, and changes between like cases by 0.22 eV (42%). The other methods' errors in the energies were 11% in rev-vdW-DF2, 34% in vdW-DF2 and 55% in RPBE (4 cases). None of those adsorbates had Si. Against the RPA on its own structures, on Cu, Ru, Mo and TiN, r²SCAN+rVV10 bound molecules more strongly by 0.42 eV on average (44%, in 38 cases), and atoms and radicals by 0.45 eV (12%, in 17). rev-vdW-DF2 did so by 21% and 13%. In 70 random cases, two searches that were at least as thorough as this one differed by over 0.05 eV in five (by up to 1.2 eV, or about 50%), and in a sixth only one of them found a minimum with the molecule whole. So a lower structure is missed in a few per cent or more. In 25 cases, 1.3 to 2 times the area moved the energy by 0.02 eV on average (1%), and 0.19 at most. On ten metallic faces two more held layers moved CO's and O's energies by 0.06 eV on average (2%), and by 0.13 at most.", "doubts": ["Some of these results are doubtful; see the notes after them."], "adsorption_energy_eV": {"r²SCAN+rVV10": -5.43, "rev-vdW-DF2": -4.71, "vdW-DF2": null, "RPBE": -3.84}, "why_null": {"vdW-DF2": "It didn't keep this form in that functional. It is split into 2 × SiH3 (bonded to the surface's W). Within the adsorbate 1 Si–Si bond opened."}, "agreement": "The 3 functionals agree on the sign. They span 1.59 eV, or 29% of r²SCAN+rVV10's value.", "lower_product_from_another_start": {"about": "So in r²SCAN+rVV10 the whole adsorbate is at best metastable. The barrier to this wasn't calculated and may be high, and other products may lie lower.", "binding": "It is split into 2 × SiH3 (bonded to the surface's W). Within the adsorbate 1 Si–Si bond opened.", "energy_from_the_same_zero_eV": {"r²SCAN+rVV10": -5.68, "rev-vdW-DF2": -4.93, "vdW-DF2": -2.88, "RPBE": -4.08}}, "in_r²SCAN+rVV10": {"geometry": {"about": "A bond here is a distance within 0.4 Å of the sum of two covalent radii, or 0.3 Å with H.", "binding": "2 of its Si are each bonded to 3 W of the surface; 4 of its H are each bonded to 1 W of the surface.", "bonds_to_the_surface": {"adsorbate Si (which had bonds to 3 H and 1 Si) to surface W": {"ang": [2.47, 2.51, 2.52, 2.53, 2.58, 2.59], "bond_index_ICOBI": [0.47, 0.41, 0.51, 0.39, 0.33, 0.43]}, "adsorbate H (which had bonds to 1 Si) to surface W": {"ang": [1.81, 1.82, 1.84, 1.84], "bond_index_ICOBI": [0.34, 0.34, 0.32, 0.33]}}, "height_of_its_lowest_Si_over_the_outermost_W_ang": 1.9, "its_most_changed_bonds_free_and_adsorbed_ang": {"Si–Si": [[2.335, 2.9]], "Si–H": [[1.485, 1.769], [1.485, 1.765], [1.485, 1.745], [1.485, 1.709]]}, "largest_move_in_the_slab_but_for_H_ang": {"W": 0.11}, "shortest_distance_to_its_periodic_images_ang": 5.08}, "parts_of_the_energy_eV": {"straining_the_slab": 0.29, "straining_the_adsorbate": 4.37, "between_its_periodic_images_without_the_slab": 0.0, "joining_the_two_in_those_shapes": -10.09}, "rVV10's_term_within_the_whole_eV": -0.52, "bader_charges_e": {"warning": "Some basins in these runs were ill defined or lay off the nuclei, so these charges are less sure than usual.", "net_on_the_adsorbate's_atoms": -1.12, "at_its_closest_bonds_before_and_after": {"adsorbate Si (which had bonds to 3 H and 1 Si)": [2.05, 1.14], "adsorbate H (which had bonds to 1 Si)": [-0.68, -0.53], "surface W": [-0.06, 0.14]}}, "dipole_of_the_free_adsorbate_debye": 0.0, "work_function_clean_and_covered_eV": [4.99, 4.59], "d_band_centre_of_the_clean_site_from_the_fermi_level_eV": {"W": 0.0}, "structure": {"about": "In Å, from the slab's nearest atom, with z along the outward normal.", "cell_ang": [[10.951, 0.0, 0.0], [-3.65, 10.325, 0.0], [0.0, 0.0, 28.0]], "adsorbate": ["Si -1.26 -1.02 1.87", "H -1.20 -1.06 3.35", "H -1.66 -2.74 1.83", "H 0.21 -0.04 1.80", "Si -4.16 -0.96 1.88", "H -4.53 -2.63 1.81", "H -5.66 -0.07 1.87", "H -4.08 -1.00 3.36"], "nearest_atoms_of_the_slab": ["W 0.00 0.00 0.00", "W -1.83 -2.65 0.01", "W -4.60 -2.64 -0.02", "W -5.55 0.02 0.04", "W -2.77 0.01 0.03", "W 2.72 -0.01 -0.05", "W -0.94 -5.19 -0.05", "W 0.91 -2.62 -0.04", "W -3.67 -5.20 -0.06", "W -6.42 2.58 -0.04", "W -7.35 -2.59 -0.07", "W -0.96 2.58 -0.07", "W 1.79 2.57 -0.07", "W -6.42 -5.18 -0.07", "W -3.69 2.57 -0.05"]}}, "as_the_other_functionals_relaxed_it": {"rev-vdW-DF2": {"lattice_longer_by_percent": 0.3, "bond_from_its_Si_to_W_ang": 2.49}, "RPBE": {"lattice_longer_by_percent": 1.1, "bond_from_its_Si_to_W_ang": 2.5}}, "orbital_levels_from_the_vacuum_eV": {"about": "An empty level within 1.2 eV of the vacuum is left out.", "r²SCAN+rVV10": {"free_adsorbate": {"highest_filled": -7.5}}}, "notes_on_the_results": {"doubts": ["It counts as whole, but has 2 Si–H and 1 Si–Si bonds stretched by over 18%, and so has gone part of the way to a reaction."]}, "runs_below": "They are those on the slab with its adsorbate, and any that ran out of memory. The references' had like inputs, and are left out with their warnings. The first steps were stopped after six on purpose, which the DFT code can call a failure.", "run_times": ["relaxations with a learned potential, and not DFT (72 atoms): 38 s on one shared H100.", "search for poses with the learned potential PET-MAD-S 1.6.0 and D3 (72 atoms): 686 s on 16 vCPUs (AMD EPYC).", "r²SCAN+rVV10 first steps from several poses in the DFT code, 2 runs (72 atoms): 551 to 1,521 s each on 8 vCPUs (AMD EPYC).", "r²SCAN+rVV10 relaxation (72 atoms): 371 s on 8 vCPUs (AMD EPYC).", "run in the DFT code that needed more memory, 2 runs: 329 to 676 s each on 8 vCPUs (AMD EPYC).", "r²SCAN+rVV10 single point (72 atoms): 577 s on 16 vCPUs (AMD EPYC).", "r²SCAN+rVV10 single point (72 atoms): 457 s on 8 vCPUs (AMD EPYC).", "rev-vdW-DF2 relaxation, 2 runs (72 atoms): 203 to 334 s each on 8 vCPUs (AMD EPYC).", "rev-vdW-DF2 single point, 2 runs (72 atoms): 81 to 222 s each on 8 vCPUs (AMD EPYC, Intel Xeon).", "vdW-DF2 relaxation, 2 runs (72 atoms): 474 to 506 s each on 8 vCPUs (AMD EPYC, Intel Xeon).", "vdW-DF2 single point, 2 runs (72 atoms): 76 to 90 s each on 16 vCPUs (AMD EPYC).", "RPBE relaxation, 2 runs (72 atoms): 207 to 265 s each on 8 vCPUs (AMD EPYC).", "RPBE single point, 2 runs (72 atoms): 77 to 120 s each on 8 vCPUs (AMD EPYC)."]}